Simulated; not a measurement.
{"title": "A matched pair for the selective deposition of Mn: Mn(iPr-amd)₂, with no inhibitor, on TiN(100) and on SiO₂", "precursor": "Mn(iPr-amd)₂ [bis(N,N'-diisopropylacetamidinato)manganese]", "co-reactant": "H₂ [hydrogen]", "series": ["Selective deposition: each precursor, with no inhibitor, on two surfaces. The first is bare TiN(100), and the second is amorphous SiO₂ with 4.1 OH per nm²"], "method": "Plane-wave PAW DFT, on periodic slabs. Learned potentials quenched any glass and proposed the poses and paths, and r²SCAN+rVV10 refined the lowest, so it gives the structures, bond lengths and charges. The other functionals' energies are single points on those structures, with hybrids only where the slab has a gap. A lower pose or path may exist, and only a few sorts of first reaction were searched.", "known_errors": "Such calculations failed our test of whether they predict a measured selectivity. A kinetic rule, which we fixed beforehand, turned their energies into a call of growth on one surface, on the other, or with no selectivity. It was right for 22 of 50 published cases (44%), where always saying “no selectivity” is right for 25. Of the 25 selective cases it got 6 and had 3 backwards, and it called 9 of the other 25 selective. Where all the functionals agreed it was right for 19 of 38. On 24 further cases it got 11, as does that same guess. This tests the slabs, the energies and that rule together, and says nothing of any one energy's accuracy. The simpler comparisons of rates that are given here weren't tested themselves, and neither they nor the methods' agreement should be read as a forecast of whether or where a film grows. Each surface is one small, ideal patch, which is taken to stay as it is. A rate is that of the most reactive site that was found, however scarce, so a face with few such sites can seem as reactive as one with many. Steps, grain boundaries, dirt, later reactions, the precursor's decomposition in the gas and the growth of nuclei are left out, so a ratio of first steps' rates isn't a film's selectivity. This method's transition states missed our check against measurements: r²SCAN+rVV10 put 18 of 19, mostly of small molecules on silicon and metals, lower against the gas than experiments do, and was off by 0.38 eV on average (76% of their mean size, or 3.7 decades in a rate at 250 °C), and rev-vdW-DF2 by 0.30 eV (59%). A second check judged r²SCAN+rVV10's mean errors by pass marks that we fixed beforehand. Its measurements are mostly of small molecules, and its desorptions mostly of weakly bound ones, near 200 K. The 55 free-energy barriers to desorption from metals were 22% off, mostly too high, which passes, but is no better than guessing one value for all (rev-vdW-DF2 was 30% off, mostly too low, and misses). Without Au and Ag r²SCAN+rVV10's error is 32%, which would miss. The 31 on bare oxides and graphite were 18% off, which passes (rev-vdW-DF2 was 29% off, and misses). The 20 prefactors of desorption were 1.5 decades off, mostly too high, which only just passes, but is no better than guessing one value for all. The 16 free-energy barriers to a first reaction on metals were 26% off, mostly too low, which misses (rev-vdW-DF2 was 26% off, mostly too low, and misses). The 14 free-energy barriers to a layer's decomposition on metals were 51% off, mostly too high, which misses, and is no better than guessing one value for all (rev-vdW-DF2 was 50% off, and misses). The worst was four times too high, in a perfect layer that left its fragments no free site, and 3 more layers gave no value. The 10 chances that a precursor reacts at a collision were 4.2 decades off, too high in 8, which misses, and is no better than guessing one value for all (rev-vdW-DF2 was 4.0 decades off, too high in 8, and misses). About half of those references are our estimates from the dose that saturates a face, whereas the calculation is for its best site. The 12 chances that H₂ or CH₄ reacts at a collision with a metal were 1.6 decades off, too high in 12, which passes (rev-vdW-DF2 was 1.0 decades off, too high in 10, and passes). The 43 full layers' densities were 27% off, which misses. On metals the outcome was right for 42 of 43 molecules that react on heating, and 18 of 27 that leave whole, which misses. Another 5 of its slowest cases hadn't ended. No rate was checked for a precursor of Mo, Ru or Hf, on a native oxide, or for any precursor on a layer. The SiO₂ slab isn't in its lowest form. The values here count from the slab as it was prepared, unless they say otherwise.", "definitions": "Energies are electronic ones, in eV, with no zero-point term. A binding energy, a top and a reaction energy count from the surface and the molecule apart, and are negative where they lie lower. A reaction's top is its highest saddle, or what stands in for one, and its products may lie higher still. Its barrier is that top above the whole molecule's bound state, as it's given. No barrier was searched between that state and the gas or a path's start, so the desorption barrier is taken as the binding's size. A reaction's values are those of the site where its path was followed, and its product may lie lower at another. A table of the fastest reaction's rates takes each method's own fastest at each temperature. A star marks what is bound to the surface, and ·H a molecule or ligand that has taken up a hydrogen.", "rates": {"about": "Rates are by transition-state theory, from each named method's energies on r²SCAN+rVV10's structures, with a value for each temperature. The spread is the range of the methods' logarithms. rev-vdW-DF2 and optB88-vdW are close kin, so their agreement shows little. Gases are ideal, with their translation, rigid rotation, symmetry number and spin. Calculated vibrations are r²SCAN+rVV10's harmonic ones, of the whole molecule and of the surface's light atoms that it engages. A small imaginary one counts as real, and any under 50 cm⁻¹ is raised to that. Estimated vibrations come from a rule of ours, which turns a gas's rigid motions into soft vibrations and is fitted to calculated ones, so their prefactors are only typical ones. On 919 calculated states, most of them outside that fit, it misses the free energy's thermal part by 12% on average (about 13-fold in a rate at 280 °C), and by far more with bulky ligands, so it's shifted to match a like calculated state where there is one. Every site is taken to cover 0.2 nm², to match the calculated one, to ignore its neighbours and to trap each molecule that strikes it while it's empty. Desorption follows from that by detailed balance. “At once” marks a constant over kT/h, about 10¹³ s⁻¹, where this theory fails and no spread is given. A reaction's rate is how fast an unreacted site is converted for good, if that were its only reaction. A product can fall back until its by-product leaves, or until a further step uses it up, which is assumed to take a second. Only the time that a site spends unreacted is counted, so a rate can exceed that step's. A reaction with no barrier, whose product lies below the bound molecule, is taken straight from the gas, with no wait as that molecule, so its rate is an upper limit. An H atom that splits off an arriving molecule on a metal is assumed not to return. The rate includes the wait for a molecule, so it can't exceed the collisions, and methods that all reach that limit may still differ on the barrier. Tunnelling, other conformers and a weakly bound molecule's free gliding are left out, so the spread isn't the whole error. These are single steps on an ideal face, and not rates of growth.", "celsius": [150, 250, 350], "pressures_Pa": {"precursor": 10, "co-reactant": 100}}, "surfaces": {"TiN(100)": {"is": "bare TiN(100)", "work_function_eV": {"r²SCAN+rVV10": 2.78}}, "SiO₂": {"is": "amorphous SiO₂ with 4.1 OH per nm²", "note": "This is one patch of 1.5 nm² of one glass, whose sites differ from each other and from other patches'. It has strained small rings, and hollows about 5 Å deep.", "slab's_band_edges_from_the_vacuum_eV": {"r²SCAN+rVV10": {"highest_filled": -8.15, "lowest_empty": -1.93}, "HSE06-D3(BJ)": {"highest_filled": -9.09, "lowest_empty": -1.75}}}}, "precursor_on_the_clean_surfaces": {"TiN(100)": {"cell": "1.78 nm², 160 atoms before the gas, 3×3 k-points and 510 eV", "whole_molecule": {"held_by": "1 bond between its Mn and the face's N and 3 bonds between its N and the face's Ti", "shortest_distances_Å": {"its Mn to the face's N": 2.06, "its N to the face's Ti": 2.43}, "its_most_stretched_bond": "Mn–N, by 11%", "bader_charge_of_the_bound_molecule_e": -0.27, "binding_energy_eV": {"r²SCAN+rVV10": -2.58, "rev-vdW-DF2": -2.12, "optB88-vdW": -2.56, "spread": "0.46 eV (18%)"}, "vibrations": "calculated", "desorption": {"log10_prefactor_per_second_at_250_C": 23.6, "log10_rate_constant_per_second": {"r²SCAN+rVV10": [-6.1, -0.4, 3.4], "rev-vdW-DF2": [-0.7, 4.0, 7.1], "optB88-vdW": [-5.8, -0.2, 3.6], "spread": [5.4, 4.4, 3.7]}}}, "fastest_reaction_by_r²SCAN+rVV10_at_250_C": {"equation": "Mn(iPr-amd)₂ → Mn(iPr-amd)* + iPr-amd*", "doubts": ["Some of these results are doubtful; see the notes after them."], "sort": "scission of its Mn–iPr-amd bond", "lengths_at_its_top_Å": {"Mn–N, parting": 4.0}, "bader_charge_of_the_gas's_atoms_at_its_end_e": -0.59, "reaction_energy_eV": {"r²SCAN+rVV10": -2.55, "rev-vdW-DF2": -2.52, "optB88-vdW": -2.95, "spread": "0.43 eV (17%)"}, "vibrations": "calculated and estimated", "log10_prefactor_per_second_at_250_C": 14.9, "notes_on_the_results": {"doubts": ["A constrained structure stands in for its transition state, so its rate is rough. By r²SCAN+rVV10 at 250 °C its product mostly falls back, so its rate rests on the assumed further step, and would be higher if that is quicker."]}}}, "SiO₂": {"cell": "1.45 nm², 101 atoms before the gas, 1×1 k-points and 540 eV", "whole_molecule": {"held_by": "1 bond between its Mn and the face's O and 2 hydrogen bonds between its N and the face's H", "shortest_distances_Å": {"its Mn to the face's O": 2.21, "its N to the face's H": 1.55}, "its_most_stretched_bond": "Mn–N, by 10%", "bader_charge_of_the_bound_molecule_e": 0.22, "binding_energy_eV": {"r²SCAN+rVV10": -1.78, "rev-vdW-DF2": -1.53, "optB88-vdW": -2.07, "HSE06-D3(BJ)": -1.9, "ωB97M-V": -1.85, "spread": "0.54 eV (30%)"}, "vibrations": "calculated", "desorption": {"log10_prefactor_per_second_at_250_C": 21.6, "log10_rate_constant_per_second": {"r²SCAN+rVV10": [0.4, 4.5, 7.2], "rev-vdW-DF2": [3.5, 7.0, 9.3], "optB88-vdW": [-2.9, 1.8, 4.9], "HSE06-D3(BJ)": [-1.0, 3.4, 6.3], "ωB97M-V": [-0.3, 3.9, 6.7], "spread": [6.4, 5.2, 4.4]}}}, "fastest_reaction_by_r²SCAN+rVV10_at_250_C": {"equation": "O–H* + Mn(iPr-amd)₂ → O–Mn(iPr-amd)* + HiPr-amd", "doubts": ["Some of these results are doubtful; see the notes after them."], "sort": "exchange of its iPr-amd with the face's O–H", "reaction_energy_with_the_by_product_in_the_gas_eV": {"r²SCAN+rVV10": -0.43, "rev-vdW-DF2": -0.42, "optB88-vdW": -0.6, "HSE06-D3(BJ)": -0.51, "ωB97M-V": -0.45, "spread": "0.18 eV (42%)"}, "desorption_barrier_of_the_by_product_eV": {"r²SCAN+rVV10": 1.8, "rev-vdW-DF2": 1.67, "optB88-vdW": 1.99, "HSE06-D3(BJ)": 1.87, "ωB97M-V": 1.89, "spread": "0.32 eV (18%)"}, "vibrations": "calculated", "notes_on_the_results": {"doubts": ["No barrier was found on the path to its product, so its rate is an upper limit."]}}}}, "co_reactant_on_the_clean_surface": {"TiN(100)": {"cell": "1.16 nm², 104 atoms before the gas, 3×3 k-points and 510 eV", "whole_molecule": {"held_by": "no bond or hydrogen bond, going by distances", "shortest_distances_Å": {"its H to the face's Ti": 2.24}, "bader_charge_of_the_bound_molecule_e": -0.02, "binding_energy_eV": {"r²SCAN+rVV10": -0.18, "rev-vdW-DF2": -0.12, "optB88-vdW": -0.13, "spread": "0.06 eV (33%)"}, "vibrations": "calculated", "desorption": {"log10_rate_constant_per_second": {"r²SCAN+rVV10": ["at once", "at once", "at once"], "rev-vdW-DF2": ["at once", "at once", "at once"], "optB88-vdW": ["at once", "at once", "at once"]}}}, "fastest_reaction_by_r²SCAN+rVV10_at_250_C": {"equation": "H₂ → H* + H*, on the face's metal atoms", "doubts": ["Some of these results are doubtful; see the notes after them."], "sort": "scission of its H–H bond on the face's metal atoms", "lengths_at_its_top_Å": {"H–H, parting": 1.4}, "bader_charge_of_the_gas's_atoms_at_its_end_e": -1.01, "barrier_eV": {"r²SCAN+rVV10": 1.18, "rev-vdW-DF2": 1.27, "optB88-vdW": 1.26, "spread": "0.09 eV (8%)"}, "top_eV": {"r²SCAN+rVV10": 1.01, "rev-vdW-DF2": 1.16, "optB88-vdW": 1.13, "spread": "0.15 eV (15%)"}, "reaction_energy_eV": {"r²SCAN+rVV10": 0.34, "rev-vdW-DF2": 0.64, "optB88-vdW": 0.52, "spread": "0.30 eV (88%)"}, "vibrations": "calculated", "log10_prefactor_per_second_at_250_C": 12.2, "notes_on_the_results": {"doubts": ["By r²SCAN+rVV10 at 250 °C its H could return within a second, so its rate holds only if that H is carried off."]}}, "log10_rate_of_the_fastest_reaction_per_site_per_second": {"r²SCAN+rVV10": [-7.3, -5.1, -3.6], "rev-vdW-DF2": [-9.1, -6.6, -4.8], "optB88-vdW": [-8.8, -6.3, -4.6], "spread": [1.8, 1.5, 1.2]}, "other_reactions": [{"equation": "H₂ → H* + H*, with one H going to the face's N", "r²SCAN+rVV10": {"top_eV": 0.68, "reaction_energy_eV": 0.59}, "notes_on_the_results": {"doubts": ["At 250 °C its product mostly falls back."]}}]}}, "comparison": {"about": "These are calculated steps on ideal slabs, and no forecast of whether or where a film grows, even where the methods agree. A rule that we built on such steps called 22 of 50 published cases of selective deposition rightly (44%), where always saying “no selectivity” gets 25. What follows comes from the same states as the rates above. The precursor's uptake is how often an empty site gains it for at least a second. Where the bound molecule stays that long, every collision is assumed to count, less any that a calculated saddle before that state turns back. Otherwise it's the collisions times the chance of its likeliest reaction that leaves its central atom there. It has a range where a product can fall back or carry that atom off, or where the whole molecule, if it ignored its neighbours, would fill most sites but leaves within a second, as the further step that uses that state up takes a second or no time. Where r²SCAN+rVV10 has a by-product leave within that second, its calculated exit is the further step, and gives no range.", "log10_of_the_precursor's_uptake_on_TiN(100)_over_that_on_SiO₂": {"r²SCAN+rVV10": [0.0, 0.0, "-1.9 to 0.0"], "rev-vdW-DF2": [0.0, 0.0, "-2.2 to -0.4"], "optB88-vdW": [0.0, 0.0, 0.0], "spread": [0.0, 0.0, 2.2]}, "at_250_C": "By r²SCAN+rVV10, on TiN(100) the precursor binds by 2.6 eV and stays, and is assumed to be taken up at every collision, which is an upper limit, as any barrier on its way in is left out. On SiO₂ the precursor is taken up by reacting (O–H* + Mn(iPr-amd)₂ → O–Mn(iPr-amd)* + HiPr-amd), at about 10^4 s⁻¹. On SiO₂ DFT didn't search for a barrier on the way to that path's start, so the rate may be too high. Its calculated uptake is within tenfold on the two by all 3 methods. It's over 1 s⁻¹ on both by all 3 methods."}, "run_times": {"about": "Measured hours of all the calculations that this pair draws on, most of which other records share. A card is a GPU.", "programs": ["dft", "dft", "PET-MAD-S 1.6.0", "dft-python", "simple-dftd3 1.7"], "r²SCAN+rVV10": {"core_hours": 3593.6}, "rev-vdW-DF2": {"core_hours": 47.82}, "optB88-vdW": {"core_hours": 40.49}, "HSE06-D3(BJ)": {"core_hours": 18.03}, "ωB97M-V": {"core_hours": 83.45, "card_hours": 0.01}, "searches, and other runs": {"core_hours": 355.81, "card_hours": 0.06}}}